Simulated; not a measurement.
{"formula": "NiPtCrO6", "space_group": "P-31c", "property": "orbital make-up of the electronic states", "method": {"name": "r²SCAN+U (U = 2.4 eV on Ni and 1 eV on Cr), with Löwdin's projections of the states", "program": "our DFT code", "known_error": "In our tests on eleven compounds of Cr to Ni, VASP's U, which acts on other orbitals than our DFT code's, gave the d states 1 to 9 points more of the valence edge, in one made the lowest empty state another band's, and moved the d states' centre up by up to 0.4 eV and the anion's p down by up to 0.6 in the five where those were compared, while another choice of orbitals often changes a share by 10 to 60% of itself."}, "notes": ["Our DFT code projects the states on free atoms' orbitals, made orthogonal by Löwdin's method, and our own script averages over energy, so counts and shares are approximate.", "A shell's centre is the mean energy of the middle 80% of its filled states, over all its element's atoms, and its marks are the means around their 10% and 90% points. Its count includes its share of the bonds, so a formally empty shell has one too.", "What a shell has below the lowest energy that is counted, as in the 2s bands of N, O and F, is left out, so its count can be short.", "Energies are from the Fermi level, and states are counted down to −12 eV. A shell may have gaps between its marks, so its centre is a mean and needn't be a level. Weight in a distant band can pull a mark far out, and the centre too.", "The U lowers the filled states of the shell that it acts on and raises the empty ones, so these figures depend on its size.", "Densities of states are of both spins, and are converged to about 5%, except beside narrow peaks and in dips. Those at the Fermi level are averaged over about 0.1 eV, so beside a steep edge they take in its tail.", "The rest of the states lies in shells that aren't named, such as most elements' outer s, or in no orbital, as between the atoms. Most metals' empty p shells aren't projected on, so their neighbours' counts and shares take in part of that weight.", "These states are calculated without spin–orbit coupling, which would split Pt 5d.", "The remaining notes are on the crystal's structure and ground state.", "The magnetic orders were compared without spin–orbit coupling, which is strong on Pt, and can change which is lowest.", "r²SCAN+U can choose the wrong magnetic order, or give one to a crystal that really has none."], "caution": "The crystal's structure or ground state is in some doubt; see the notes after the results.", "structure": {"cell": {"a": 4.997, "c": 8.407}, "sites": [["Ni", "2b", 0, 0, 0], ["Pt", "2c", "1/3", "2/3", 0.25], ["Cr", "2d", "2/3", "1/3", 0.25], ["O", "12i", 0.0115, 0.3535, 0.6272]], "relaxed_in": "r²SCAN+U (U = 2.4 eV on Ni and 1 eV on Cr)", "starting_structure": "a calculated one from the Alexandria database"}, "values": {"filled_shells": {"Ni 3d": {"electrons_per_atom": 8.1, "centre_eV": -3.1, "lower_mark_eV": -5.9, "upper_mark_eV": -1.4}, "Pt 5d": {"electrons_per_atom": 7.3, "centre_eV": -4.68, "lower_mark_eV": -7.2, "upper_mark_eV": -0.8}, "Cr 3d": {"electrons_per_atom": 3.9, "centre_eV": -3.32, "lower_mark_eV": -6.4, "upper_mark_eV": -0.5}, "O 2p": {"electrons_per_atom": 4.8, "centre_eV": -3.73, "lower_mark_eV": -6.8, "upper_mark_eV": -1.0}}, "states_at_the_fermi_level_per_eV_per_atom": 0.33, "mean_states_per_eV_per_atom_in_ranges_from_the_fermi_level": {"−1.5 to 0 eV": 0.6, "−0.3 to 0 eV": 0.58, "0 to 0.3 eV": 0.28, "0 to 1.5 eV": 0.22}, "shares_at_the_fermi_level_percent": {"O 2p": 58, "Cr 3d": 21, "Pt 5d": 10, "Ni 3d": 7, "the rest": 4}, "states_at_the_fermi_level_per_eV_per_atom_of_its_element": {"Ni 3d": 0.22, "Pt 5d": 0.31, "Cr 3d": 0.62, "O 2p": 0.29}}, "ground_state": {"method": "r²SCAN+U", "program": "our DFT code", "energy_above_hull_meV_per_atom": 173, "magnetic_order": "ferrimagnetic"}, "notes_on_the_results": {"notes": ["Within 1.5 eV of the Fermi level the density of states, per eV and atom and averaged over about 0.1 eV, is highest (0.78) at the lower end of that range. Within 1.5 eV of the Fermi level it is lowest (0.000) at the upper end of that range.", "The remaining notes are on the crystal's structure and ground state.", "The electrons with a U may settle in several states, and this is the lowest that a search found in this cell.", "The crystal comes out as a metal with its U, which suits insulators: a U favours moments, and an order of charges or orbitals that would open a gap can be missed."]}, "run_times": {"this_property": ["Our DFT code, r²SCAN+U single point with density of states (18 atoms, 320 k-points, 1,800-point k-mesh for the density of states, spin-polarised): 37 s on 16 vCPUs (AMD EPYC)."]}}